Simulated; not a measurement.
{"formula": "LaCoCuSi2", "space_group": "I-4m2", "property": "magnetic ground state among collinear orders", "method": {"name": "r²SCAN", "program": "dft", "known_error": "On metals of V to Ni other than oxides and halides in our tests, it told rightly whether a magnet has a net moment or is an antiferromagnet in 82 of 96, made strong magnets' net moments 14% too large on average, and gave moments to 13 of 22 that have no magnetic order. Its competing phases and elements may have used any of our builds. Put on one zero, their energies agreed within 0.13 meV per atom in nine of ten, but about one magnetic run in fifty ended in another state."}, "notes": ["The moments are spins alone, and a site's is that within a sphere whose radius is about 0.4 of its atom's shortest bond.", "Moments that are too large can reverse the polarisation's sign, as they do in iron.", "r²SCAN puts the magnetic metals Cr, Fe and Co too low in energy beside many of their compounds, so one that has been made can seem unstable, most of all where that element is among its competing phases.", "In our tests r²SCAN made most magnetic metals' net moments too large, a few by over half. A weak moment can be several times too large, and even a large one may not be real."], "caution": "Some of these results are doubtful; see the notes after them.", "structure": {"cell": {"a": 4.108, "c": 9.95}, "sites": [["La", "2a", 0, 0, 0], ["Co", "2c", 0, 0.5, 0.25], ["Cu", "2d", 0, 0.5, 0.75], ["Si", "4e", 0, 0, 0.3734]], "relaxed_in": "r²SCAN", "starting_structure": "a calculated one from the Open Quantum Materials Database"}, "values": {"magnetic_order": "ferromagnetic", "kind_of_order_is_decided_in_this_method": true, "net_moment_μB_per_formula_unit": 1.65, "magnetisation_T": 0.23, "site_moments_μB": {"Co": 1.55, "Cu": 0.07}, "spin_polarisation_at_fermi_level_percent": -5, "list_of_orders": [{"order": "parallel spins", "energy_meV_per_magnetic_atom": 0}, {"order": "spins opposed in all of the Co–Co pairs at 4.11 Å and half at 5.76 Å", "energy_meV_per_magnetic_atom": 10.6}, {"order": "spins opposed in none of the Co–Co pairs at 4.11 Å and all at 5.76 Å", "energy_meV_per_magnetic_atom": 12.2}, {"order": "spins opposed in 1/4 of the Co–Co pairs at 4.11 Å and 1/4 at 5.76 Å", "energy_meV_per_magnetic_atom": 16.5}]}, "ground_state": {"method": "r²SCAN", "program": "dft", "energy_above_hull_meV_per_atom": 41}, "notes_on_the_results": {"notes": ["By their coarse meshes of k-points, the list's energies can be several meV off.", "The polarisation is averaged over about 0.1 eV, and is negative since it favours the minority spin.", "This is the lowest state found from six collinear starts. The list's distances and energies, per Co, are from rougher runs with fewer k-points, on the structure relaxed from parallel spins. With the two compared states relaxed and with the full k-points, the best other state lies 5.8 meV per Co higher. The list leaves out further states, from +35 up."]}}